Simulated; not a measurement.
{"formula": "In5As3Se3", "space_group": "Pmm2", "property": "Seebeck coefficient against doping and temperature", "of": {"carriers": "electrons"}, "method": {"name": "Boltzmann equation at a constant relaxation time, on r²SCAN's bands with spin–orbit coupling and without rVV10", "program": "The DFT code and BoltzTraP2 26.3.1", "known_error": "In our tests on 18 doped crystals with gaps under 1 eV in r²SCAN, it missed 76 measured coefficients by 24 μV/K in the median, and nine in ten by under 100. Our checks add no k-points between the lines that a note describes, so a value can occasionally be off by several times what they show, above all where many bands cross near an edge, as in a supercell."}, "notes": ["The undoped values hang on the gap, and the coefficient above all on the assumption that electrons and holes have the same relaxation time. At 300 K they hold only for a perfect crystal, since a real one's defects can outnumber so few carriers.", "Each mass is that of one parabolic band with as many electrons and the same conductivity or Seebeck coefficient. Those are of the electrons alone, and count the undoped crystal's own among them.", "The values without an axis are for grains of all orientations side by side.", "While one sign of carrier conducts, the coefficient depends on how the relaxation time changes with energy, and not on its length. The second set of values has scattering in proportion to the density of states, which in doped crystals missed measurements by more, nearly always falling short, and sometimes had the wrong sign.", "The highest power factor is sought among the dopings of 10¹⁷ to 10²¹ per cm³ that give the coefficient the carriers' own sign, and leave the Fermi level within 0.5 eV of the gap.", "Doping only moves the Fermi level in the static crystal's bands, which is crude at 10²¹ per cm³. Phonon drag and polarons are left out, and whether the crystal can be so doped or so heated isn't calculated."], "caution": "Some of these results are doubtful; see the notes after them.", "values": {"net_doping_per_cm3": [1e+18, 1e+19, 1e+20, 1e+21], "seebeck_coefficient_microvolt_per_K": {"300 K": [-181, -59, null, null], "600 K": [-261, -113, null, null], "900 K": [-214, -156, null, null]}, "seebeck_coefficient_with_scattering_by_density_of_states_microvolt_per_K": {"300 K": [-129, -23, null, null], "600 K": [-203, -55, null, null], "900 K": [-184, -87, null, null]}, "seebeck_coefficient_by_axis_microvolt_per_K": {"a": {"300 K": [-180, -58, null, null], "600 K": [-252, -112, null, null], "900 K": [-162, -152, null, null]}, "b": {"300 K": [-181, -59, null, null], "600 K": [-267, -113, null, null], "900 K": [-255, -157, null, null]}, "c": {"300 K": [-182, -60, null, null], "600 K": [-266, -115, null, null], "900 K": [-243, -159, null, null]}}, "conductivity_over_relaxation_time_1e18_per_ohm_m_s": {"300 K": [0.31, 2.4, null, null], "600 K": [0.29, 2.3, null, null], "900 K": [0.62, 2.1, null, null]}, "conductivity_over_relaxation_time_by_axis_1e18_per_ohm_m_s": {"a": {"300 K": [0.36, 2.8, null, null], "600 K": [0.34, 2.6, null, null], "900 K": [0.76, 2.4, null, null]}, "b": {"300 K": [0.3, 2.4, null, null], "600 K": [0.28, 2.2, null, null], "900 K": [0.58, 2.1, null, null]}, "c": {"300 K": [0.27, 2.1, null, null], "600 K": [0.25, 2.0, null, null], "900 K": [0.54, 1.9, null, null]}}, "undoped_seebeck_coefficient_microvolt_per_K": {"300 K": -572, "600 K": -292, "900 K": -208}, "undoped_seebeck_coefficient_with_scattering_by_density_of_states_microvolt_per_K": {"300 K": -654, "600 K": -308, "900 K": -201}, "undoped_seebeck_coefficient_by_axis_microvolt_per_K": {"a": {"300 K": -428, "600 K": -202, "900 K": -132}, "b": {"300 K": -711, "600 K": -374, "900 K": -273}, "c": {"300 K": -643, "600 K": -340, "900 K": -251}}, "undoped_conductivity_over_relaxation_time_1e18_per_ohm_m_s": {"300 K": 0.00062, "600 K": 0.087, "900 K": 0.52}, "undoped_conductivity_over_relaxation_time_by_axis_1e18_per_ohm_m_s": {"a": {"300 K": 0.0008, "600 K": 0.11, "900 K": 0.65}, "b": {"300 K": 0.00056, "600 K": 0.078, "900 K": 0.46}, "c": {"300 K": 0.00052, "600 K": 0.073, "900 K": 0.44}}, "undoped_carriers_of_each_sign_per_cm3": {"300 K": 1800000000000000.0, "600 K": 2.9e+17, "900 K": 2e+18}, "fermi_level_above_the_conduction_band_bottom_eV": {"300 K": [0.03, 0.17, null, null], "600 K": [-0.02, 0.16, null, null], "900 K": [-0.02, 0.13, null, null]}, "conductivity_mass_in_electron_masses": {"300 K": [0.091, 0.12, null, null], "600 K": [0.1, 0.12, null, null], "900 K": [0.12, 0.14, null, null]}, "seebeck_mass_in_electron_masses": {"300 K": [0.081, 0.093, null, null], "600 K": [0.088, 0.097, null, null], "900 K": [0.097, 0.1, null, null]}, "highest_power_factor_over_relaxation_time_1e10_W_per_m_K2_s": {"300 K": 1.1, "600 K": 2.9, "900 K": 5.4}, "doping_at_that_power_factor_per_cm3": {"300 K": 2e+18, "600 K": 7e+18, "900 K": 2e+19}, "seebeck_coefficient_at_that_power_factor_microvolt_per_K": {"300 K": -137, "600 K": -134, "900 K": -123}, "gap_of_these_bands_eV": 0.42}, "structure": {"cell": {"a": 4.221, "b": 12.622, "c": 5.993}, "sites": [["In", "1a", 0, 0, 0], ["In", "2g", 0, 0.3454, 0.0093], ["In", "2h", 0.5, 0.1721, 0.5038], ["As", "1c", 0.5, 0, 0.2573], ["As", "2g", 0, 0.1735, 0.7608], ["Se", "1b", 0, 0.5, 0.7416], ["Se", "2h", 0.5, 0.351, 0.2812]], "relaxed_in": "r²SCAN+rVV10", "starting_structure": "a calculated one, made by putting other elements into a structure from the Materials Project or the Crystallography Open Database and relaxing it with the learned potential PET-OMat"}, "ground_state": {"method": "r²SCAN+rVV10", "program": "dft", "energy_above_hull_meV_per_atom": 15, "magnetic_order": "none"}, "notes_on_the_results": {"notes": ["The undoped crystal's own electrons and holes change the coefficient by 10 μV/K or more up to 10¹⁸ per cm³ at 600 K and up to 10¹⁸ at 900 K, and the second set's often at heavier doping and lower temperature too. Those values hang on the gap, and on giving electrons and holes the same relaxation time. r²SCAN usually makes a gap too narrow. HSE06 gives these bands a gap of 0.85 eV.", "The bands have a gap of 0.42 eV, against a gap of 0.42 eV without spin–orbit coupling.", "The sums count the calculated bands' states within 1.2 eV of the band edges, with BoltzTraP2's limit on the Fermi function's argument (fd._FD_XMAX) set to 60. For the second set, our script finds the mean squared velocity at each energy in bins of 0.005 meV, on up to eight randomly shifted k-meshes.", "BoltzTraP2 interpolated the bands from 250 k-points that symmetry leaves distinct, and misses further points near the edges by about 1 meV. The crystal's lattice planes lie up to 12.6 Å apart, so each k-point near a band edge was put on a line of 12 across the zone, at right angles to those planes. As a check, the sums were repeated with lines of half as many, and with a Fourier series that is smoother from one line to the next, each time with other random shifts. That changes the given tables of Seebeck coefficients and conductivities by 2% or less, with a coefficient's size taken as at least 86 μV/K and at most 500.", "A null Seebeck coefficient at one doping is where the Fermi level would lie over 0.5 eV beyond the gap, which wasn't calculated.", "The remaining notes are on the crystal's structure and ground state.", "In r²SCAN+rVV10, a gap as narrow as this crystal's is often half the real one, or less."]}, "run_times": {"this_property": ["r²SCAN single point, 2 runs (11 atoms): 13 s (32 k-points) and 19 s (150 k-points) on 4 vCPUs.", "r²SCAN single point with band energies, 2 runs (11 atoms, 72 k-points): 14 s (bands at 15 k-points) and 39 s (bands at 101 k-points) on 4 vCPUs.", "r²SCAN+SOC single point with band energies, 5 runs (11 atoms, 64 k-points): from 36 s (bands at 10 k-points) to 2.2 min (bands at 144 k-points) on 16 vCPUs, summing to 5.8 min.", "BoltzTraP2, band interpolation and Boltzmann transport, 3 runs (11 atoms, 14 bands): from 17 s to 29 s (both of those: 250 irreducible k-points) on 4 vCPUs (AMD EPYC), summing to 72 s.", "Together these used 1.7 vCPU-hours."]}}